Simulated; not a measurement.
{"formula": "C6H6Cl5NZr", "space_group": "P2_1/c", "property": "relaxed structure and formation energy", "method": {"name": "r²SCAN+rVV10", "program": "dft", "known_error": "On molecular and organic crystals with hydrogen in our tests, none with a Hubbard U, it put 14 formation energies 0.1 eV per atom below their measured enthalpies, and made volumes 5% too small, on average. Its competing phases and elements may have used any of our builds. Put on one zero, their energies agreed within 0.13 meV per atom in nine of ten, but about one magnetic run in fifty ended in another state."}, "notes": ["The hull is built from a list of measured and predicted phases of these elements, in the same method. Most of those were relaxed by a learned potential and then loosely by DFT, which in a few left the potential's cell as it was.", "In our tests the cohesive energies of 22 transition metals missed by 0.4 eV per atom on average, and a compound carries its elements' errors in proportion.", "The formation energy leaves out zero-point energy, which matters with so much hydrogen, and in our tests those of compounds rich in N–H bonds lay 0.06 to 0.19 eV per atom below their measured enthalpies.", "The cohesive energy is relative to free atoms, and not to free molecules.", "An organic compound can lie far above the hull and still keep, since its bonds change only over high barriers.", "The groups are judged by their atoms' distances, and leave out bonds to metals.", "A label such as H1 counts that element's sites, in the structure's order.", "Our list of phases has no other structure of this formula, so none was compared.", "In a crystal of molecules, the gap in r²SCAN+rVV10 was typically 35 to 45% narrower than by G₀W₀ in our tests."], "structure": {"cell": {"a": 7.742, "b": 9.347, "c": 15.963, "beta": 99.91}, "sites": [["N", "4e", 0.1135, 0.2447, 0.4253], ["H", "4e", 0.0299, 0.1789, 0.3865], ["H", "4e", 0.0494, 0.1598, 0.925], ["H", "4e", 0.2519, 0.0559, 0.3312], ["H", "4e", 0.3236, 0.0249, 0.942], ["H", "4e", 0.4051, 0.496, 0.6187], ["H", "4e", 0.4769, 0.5854, 0.2294], ["Zr", "4e", 0.1359, 0.1573, 0.5686], ["C", "4e", 0.271, 0.2363, 0.8898], ["C", "4e", 0.3269, 0.1539, 0.3423], ["C", "4e", 0.3673, 0.1106, 0.9048], ["C", "4e", 0.4271, 0.7035, 0.6776], ["C", "4e", 0.4788, 0.17, 0.3081], ["C", "4e", 0.4805, 0.5939, 0.6291], ["Cl", "4e", 0.0299, 0.113, 0.0994], ["Cl", "4e", 0.106, 0.0405, 0.6978], ["Cl", "4e", 0.1865, 0.584, 0.997], ["Cl", "4e", 0.24, 0.6799, 0.7226], ["Cl", "4e", 0.439, 0.2002, 0.5927]], "relaxed_in": "r²SCAN+rVV10", "before_relaxation": {"source": "a measured one from the Crystallography Open Database", "space_group": "P2_1/c", "cell": {"a": 7.843, "b": 9.437, "c": 15.989, "beta": 99.37}, "sites": [["N", "4e", 0.1142, 0.2422, 0.4254], ["H", "4e", 0.0452, 0.1803, 0.3905], ["H", "4e", 0.0569, 0.1724, 0.9225], ["H", "4e", 0.2682, 0.0685, 0.3353], ["H", "4e", 0.321, 0.0374, 0.9353], ["H", "4e", 0.4223, 0.5075, 0.6207], ["H", "4e", 0.4775, 0.5979, 0.222], ["Zr", "4e", 0.1338, 0.1564, 0.5672], ["C", "4e", 0.2717, 0.2369, 0.8894], ["C", "4e", 0.3309, 0.1548, 0.3437], ["C", "4e", 0.3622, 0.111, 0.9033], ["C", "4e", 0.4292, 0.7018, 0.6762], ["C", "4e", 0.4815, 0.1716, 0.31], ["C", "4e", 0.4861, 0.5933, 0.6298], ["Cl", "4e", 0.0318, 0.117, 0.0985], ["Cl", "4e", 0.1024, 0.0415, 0.6956], ["Cl", "4e", 0.1827, 0.5835, 0.9967], ["Cl", "4e", 0.2423, 0.6773, 0.7207], ["Cl", "4e", 0.4318, 0.1963, 0.5916]]}}, "values": {"formation_energy_eV_per_atom": -0.66, "energy_above_hull_meV_per_atom": 182, "cohesive_energy_eV_per_atom": 4.74, "band_gap_eV": 2.66, "gap_is_direct": false, "least_direct_gap_eV": 2.68, "density_g_per_cm3": 2.1, "volume_Å3_per_atom": 14.97, "magnetic_order": "none", "covalent_groups_of_non_metals_per_formula_unit": {"C6H6ClN": 1}, "dimensions_of_bonding": 0, "is_polar": false, "nearest_neighbours_Å": {"N–H": 1.02, "H–C": 1.08, "C–C": 1.39, "C–Cl": 1.74, "Zr–Cl": 2.35}, "neighbours": {"N": "2 H at 1.02 Å (105° apart), 1 C at 1.44 Å and 1 Zr at 2.41 Å (C–N–Zr 119°)", "H1 and H2": "1 N at 1.02 Å, facing 1 Cl at 2.58 to 2.64 Å (N–H···Cl 161 to 163°)", "H3, H4, H5 and H6": "1 C at 1.08 to 1.09 Å", "Zr": "5 Cl at 2.35 to 2.63 Å and 1 N at 2.41 Å [ZrCl₅N octahedron, uneven bonds, angles 79 to 101°]", "C1": "2 C at 1.39 Å and 1 N at 1.44 Å", "C2, C3, C5 and C6": "1 H at 1.08 to 1.09 Å and 2 C at 1.39 Å (C–C–C 119 to 120°)", "C4": "2 C at 1.39 Å (121° apart) and 1 Cl at 1.74 Å", "Cl1, Cl2 and Cl5": "1 Zr at 2.35 to 2.38 Å", "Cl3": "2 Zr at 2.59 and 2.63 Å (101° apart)", "Cl4": "1 C at 1.74 Å"}, "lowest_mixture_of_other_formulas": [{"formula": "(NH4)2ZrCl6", "space_group": "Fm-3m", "share_of_atoms": 0.447, "formation_energy_eV_per_atom": -1.171, "structure_is_by_analogy": true}, {"formula": "C", "share_of_atoms": 0.289}, {"formula": "CH4", "space_group": "I-43m", "share_of_atoms": 0.132, "formation_energy_eV_per_atom": -0.258, "structure_is_from": "the Materials Project"}, {"formula": "ZrCl4", "space_group": "P2/c", "share_of_atoms": 0.132, "formation_energy_eV_per_atom": -2.161, "structure_is_from": "the Materials Project"}], "energy_above_that_mixture_meV_per_atom": 182}, "measured": ["Measured at 153 K: a = 7.843 Å, b = 9.437 Å, c = 15.989 Å and β = 99.37° (Wei et al., Acta Crystallographica E, 2007; COD 2212739). The relaxed volume is 2.5% smaller. In the measured cell, the relaxed fractional coordinates put every atom but H within 0.07 Å of its measured place, and every H within 0.18 Å. A measured place of H is often rough, above all where it was found with X-rays, which hardly see H and put it too near the atom that it is bonded to."], "notes_on_the_results": {"notes": ["DFT reaches this structure both by itself and after a learned potential has taken the relaxation's first steps. No distortion of lower symmetry was looked for, except any that an order of spins or orbitals brings, so the crystal may be unstable against one.", "Through its 1 N and 5 Cl, Zr shares an edge with 1 Zr. That count leaves out C.", "The strongest bonds, judged by their lengths, form separate Zr₂C₁₂N₂H₁₂Cl₁₀ groups, and the shortest contact between those is H–H at 2.55 Å. Between atoms other than H it is N–Cl at 3.37 Å.", "The formation energy is relative to N₂ molecules, H₂ molecules, ω-Zr (lower in r²SCAN+rVV10 than its usual form), graphite and Cl₂ molecules.", "No moments survive from a start with parallel spins.", "The band gap is indirect, from the zone-boundary point k = (0.5, 0, 0) to a point near k = (0.04, 0.44, 0.08). The least direct gap lies at a point near k = (0.5, 0.39, 0). Here k is in the reciprocal axes of the conventional cell."]}, "run_times": {"relaxation_and_ground_state": ["The learned potential PET-MAD, first guess at the structure, which DFT may not use (76 atoms): 41 s on 4 vCPUs (AMD EPYC).", "r²SCAN+rVV10 single point, 2 runs (76 atoms, 12 k-points, spin-polarised): 39 to 41 s each on 16 vCPUs (Intel Xeon).", "r²SCAN+rVV10 relaxation, 4 runs (76 atoms): from 35 s (8 k-points, 5 steps) to 64 s (12 k-points, 12 steps) on 16 vCPUs (Intel Xeon), summing to 3.0 min.", "r²SCAN+rVV10 single point with band energies, 3 runs (76 atoms, 12 k-points): from 8 s (bands at 9 k-points) to 64 s (bands at 36 k-points) on 16 vCPUs, summing to 2.1 min.", "Together these used 1.8 vCPU-hours."]}}